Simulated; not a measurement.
{"formula": "Ba2SrIn3", "space_group": "Cmmm", "property": "optical response and colour of a metal", "method": {"name": "r²SCAN", "program": "dft", "known_error": "In our tests on 21 metals, its reflectance near 633 nm missed the measured one by 4 percentage points in the median, but by 19 to 28 in copper, TiN and AuAl₂, and in an earlier test by 38 in VN."}, "notes": ["The spectrum is that of independent particles, without local fields or spin–orbit coupling. The free electrons' damping isn't calculated, but taken as 0.1 eV. The transitions between bands are smeared by 0.1 eV, and their lifetimes, which would smooth peaks and dips, are left out.", "A reflectance is a flat surface's at normal incidence, and the colour is that of its mirror reflection in daylight. They and ε are means over polarisations. The film is free-standing and has that mean ε, and the sunlight is AM1.5G. The sphere is far smaller than the wavelength, and a value for a range is a mean over photon energy. The dip is the lowest clear local minimum from 390 to 750 nm, and its place is only rough.", "The lowest plasmon is taken as the first energy at which ε₁ rises through zero with an ε₂ under 2, or under 5 if that zero is sharp. The strongest peak of energy loss can lie far higher. Over 8 eV ε₁ often grazes zero, so the plasmon can be many eV wide, and another zero could have counted. Its energy hasn't been tested against measurement."], "structure": {"cell": {"a": 5.939, "b": 17.902, "c": 8.339}, "sites": [["Ba", "2a", 0, 0, 0], ["Ba", "2d", 0, 0, 0.5], ["Ba", "4i", 0, 0.3357, 0], ["Sr", "4j", 0, 0.3344, 0.5], ["In", "4l", 0, 0.5, 0.2699], ["In", "8n", 0, 0.1722, 0.2763]], "relaxed_in": "r²SCAN", "starting_structure": "a calculated one from the Alexandria database"}, "values": {"unscreened_plasma_energy_of_free_electrons_eV": 3.94, "least_unscreened_plasma_energy_over_polarisations_eV": 3.07, "polarisation_of_plasmon_and_onset": "along b", "lowest_plasmon_eV": 9.38, "interband_onset_eV": null, "reflectance_percent": {"450 nm": 63, "550 nm": 63, "633 nm": 60, "650 nm": 59}, "permittivity_at_633_nm": {"ε1": -6.5, "ε2": 17}, "dip_in_reflectance": {"wavelength_nm": 720, "reflectance_percent": 57}, "interband_ε2": {"0.5 eV": 40, "0.75 eV": 30, "1 eV": 21, "1.25 eV": 19, "1.5 eV": 19, "2 eV": 16, "3 eV": 4.4, "5 eV": 3.7}, "plasmonic_quality_−ε1/ε2_at_633_nm": 0.38, "colour_CIELAB": {"L*": 83, "a*": -2, "b*": 0, "C*": 2}, "sunlight_absorbed_by_an_opaque_piece_percent": 37, "daylight_through_a_10_nm_film_percent": 31, "width_of_hyperbolic_range_eV": 0.0, "absorption_of_a_small_sphere_in_water_um2_per_um3": {"400 to 700 nm": 30, "700 to 1350 nm": 7.3}, "mean_interband_ε2_from_800_to_2500_nm": 25}, "ground_state": {"method": "r²SCAN", "program": "dft", "energy_above_hull_meV_per_atom": 44, "magnetic_order": "none"}, "notes_on_the_results": {"notes": ["The free electrons' plasma energy is 3.94 eV (4.2 along a, 4.4 along b and 3.1 along c). The plasmon is given for light polarised along b, where the crystal conducts best. That polarisation's ε₁ first rises through zero at 3.74 eV, but with an ε₂ of 4.0 that is too damped to count as a plasmon. With such a loss a zero counts only if its width is under a fifth of its energy, and this one's width is 1.37 eV. The lowest zero that is sharp, or has little loss, is the plasmon at 9.38 eV.", "Up to 8 eV, the mean ε₂ of the transitions between bands has local peaks of 5.5 at 4.0 eV and 2.3 at 6.8 eV. For light polarised along b, the ε₂ of the transitions between bands is already over 1 at 0.3 eV, the lowest energy that is looked at, so no onset is given. A clear window, in which it stays under 1 just above the plasmon, is looked for only where the plasmon lies under 5 eV.", "At 633 nm, depending on the polarisation, it reflects 62% along a, 61% along b and 55% along c, a contrast of 6 points by the unrounded values.", "Between 0.5 and 5 eV, a small sphere of it in water absorbs with its most prominent peak at 3.22 eV, where its cross-section for each volume is 85 μm² per μm³ and ε is −2.8 + 3.6i for the polarisation that absorbs most. By 5 eV that cross-section has risen further, to 122. The sphere's plasmon needs ε₁ near −3.5 and a small ε₂.", "From 3.74 eV to 3.85 eV, ε₁ is negative for one polarisation and positive for another. But to count as hyperbolic it has to be larger in size than ε₂ in both, and no such range is 0.05 eV wide. Within that stretch it comes nearest at 3.80 eV, where ε is −0.04 + 4.7i along a, 0.26 + 4.7i along b and −1.6 + 4.9i along c."]}, "run_times": {"this_property": ["r²SCAN single point with independent-particle optics (12 atoms, 144 k-points, 217 bands, k·p interpolation between the k-points): 7.1 min on 4 vCPUs (Intel Xeon)."]}}